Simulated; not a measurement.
{"material": "amorphous Si₅₈B₄₂ oxide", "family": "silicate glasses and oxynitrides", "design": {"base": "Si", "second": "B", "second_percent": 42, "third": null, "third_percent": 0, "fourth": null, "fourth_percent": 0, "nitrogen": 0}, "nominal_atomic_percent": {"B": 15.05, "O": 64.16, "Si": 20.79}, "method": "One cell of this glass, which learned potentials quenched from the melt and DFT then relaxed. One cell's values scatter about the glass's. Springs kept the hot anions from pairing. So fast a quench leaves more disorder than a real glass has, and the composition may really crystallise or unmix. VASP then calculated the cells in r²SCAN+rVV10 at one k-point, without spin. A cell counts as relaxed if no force is over 0.15 eV/Å. A learned potential proposes how the ions follow a strain or a field, and directions in which it slides are pinned. That can leave one cell's modulus a fifth too high. The moduli are Voigt's averages, an upper bound. Neighbours are counted within 1.32 times the cation's usual distance to its three nearest anions, and their means are over the cations. The mean bond length averages each kind of bond's median. The formation energy is from the elements' crystals and molecules, whose runs had their own cutoff and k-meshes, with no correction. The electrons' responses are plain r²SCAN's. The spectrum is of independent electrons on a finer mesh, with the empty bands raised by HSE06's shift. Tauc's line is fitted where α is 30,000 to 200,000 per cm, and no gap is given where it ends well below the cells' lowest transitions. The index is at 633 nm, from ε∞ in a finite field, with that spectrum's dispersion.", "check_against_measurements": {"summary": "Against measurements on dense films and bulk glasses of oxides and oxynitrides, this method's mean error, and its root-mean-square error in a change, were: density 1% low and 5% (45 cases); Young's modulus 18% low and 21% (29 cases); index 1% high and 3% (34 cases); dielectric constant κ 3% low and 37% (76 cases); Tauc gap 13% low and 23% (31 cases, and 1 with no value). Over amorphous materials of all sorts, they were 1% high and 2% for 50 bond lengths, and 1% high and 13% for 53 coordination numbers. No formation energy or thermal conductivity was compared.", "properties": {"density": {"bar": "met", "least_change_taken_as_resolved": "12%"}, "Young's modulus": {"bar": "missed, with an error in a change of 21% (23% among films), against a bar of 11% and 64% for predicting no change", "least_change_taken_as_resolved": "26%"}, "refractive index": {"bar": "missed, with an error in a change of 4.1% among films, against a bar of 3.5% and 19% for predicting no change", "least_change_taken_as_resolved": "7%"}, "dielectric constant κ": {"bar": "missed, with an error in a change of 37% (45% among films), against a bar of 15% and 90% for predicting no change", "least_change_taken_as_resolved": "57%"}, "Tauc gap": {"bar": "missed, with an error in a change of 23%, against a bar of 9% and 39% for predicting no change", "least_change_taken_as_resolved": "26%"}, "mean bond length": {"bar": "missed, with an error in a change of 2.7% among films, against a bar of 2% and 22% for predicting no change", "least_change_taken_as_resolved": "4%"}, "mean coordination number": {"bar": "missed, with an error in a change of 13% (15% among films), against a bar of 10% and 69% for predicting no change", "least_change_taken_as_resolved": "17%"}}}, "atoms_in_the_cell": {"B": 16, "O": 66, "Si": 21}, "density_g_per_cm3": 1.985, "youngs_modulus_gpa": 38.378, "mean_coordination": 3.568, "mean_bond_length_angstrom": 1.526, "formation_energy_ev_per_atom": -2.799, "bulk_modulus_gpa": 22.616, "shear_modulus_gpa": 15.765, "failures": [], "structure_from_the_learned_potential": {"cubic_cell_side_angstrom": 11.493, "positions_angstrom": {"B": [[7.579, 6.805, 2.807], [3.52, 7.612, 1.238], [3.244, 8.693, 9.21], [6.194, 8.03, 7.002], [8.833, 10.982, 11.2], [7.646, 6.276, 6.507], [4.179, 0.55, 9.914], [1.726, 10.493, 2.282], [1.327, 0.382, 6.332], [4.147, 11.156, 4.566], [0.518, 5.498, 5.959], [10.485, 0.359, 9.882], [10.12, 0.877, 3.41], [5.138, 3.943, 2.063], [2.435, 7.095, 6.517], [6.791, 4.608, 3.592]], "O": [[1.282, 2.189, 9.368], [10.666, 6.17, 8.93], [0.208, 11.316, 9.588], [11.248, 4.143, 10.371], [1.162, 6.632, 6.378], [0.042, 9.009, 11.129], [6.158, 6.459, 10.667], [4.576, 1.736, 9.375], [9.035, 1.4, 4.042], [0.701, 6.506, 11.031], [10.827, 1.624, 2.525], [1.681, 1.556, 5.7], [9.643, 10.609, 0.747], [4.137, 8.309, 2.228], [1.965, 8.408, 9.574], [10.57, 6.294, 3.27], [3.685, 10.839, 5.822], [6.883, 7.322, 6.079], [7.316, 3.381, 3.845], [0.774, 5.002, 4.716], [4.254, 8.095, 9.901], [6.476, 2.947, 8.001], [8.483, 7.807, 3.078], [6.564, 9.041, 10.668], [1.773, 0.226, 7.604], [2.204, 3.955, 6.864], [3.336, 6.35, 7.255], [6.379, 7.736, 8.339], [4.136, 6.478, 0.814], [10.352, 1.684, 10.22], [9.367, 11.073, 9.943], [9.88, 3.915, 4.217], [3.995, 0.895, 4.01], [4.778, 10.187, 3.846], [1.756, 5.254, 9.06], [0.714, 10.745, 1.404], [1.444, 10.056, 3.555], [3.467, 9.56, 8.182], [3.018, 10.689, 1.886], [10.448, 11.083, 3.683], [8.907, 4.233, 8.2], [7.543, 11.302, 11.448], [4.131, 2.23, 6.844], [2.345, 8.095, 0.73], [0.274, 4.047, 2.369], [10.983, 4.945, 6.672], [5.382, 9.006, 6.535], [2.804, 8.306, 6.011], [5.104, 11.189, 10.399], [7.085, 5.026, 6.509], [2.865, 0.168, 9.988], [5.636, 4.425, 0.871], [1.948, 1.935, 2.7], [4.34, 2.845, 2.141], [6.759, 6.814, 1.698], [5.566, 10.313, 1.32], [10.776, 8.702, 4.536], [5.486, 4.663, 3.189], [7.575, 5.727, 3.663], [0.781, 2.327, 0.445], [3.252, 3.274, 4.56], [10.735, 8.577, 2.001], [0.52, 10.899, 5.792], [8.911, 6.529, 6.952], [4.207, 4.226, 8.556], [8.367, 2.747, 6.134]], "Si": [[5.855, 7.836, 9.858], [0.052, 10.157, 4.419], [11.09, 4.81, 3.625], [1.564, 0.597, 9.138], [3.835, 9.419, 6.617], [10.999, 9.76, 0.952], [4.376, 9.901, 2.309], [1.287, 8.005, 10.993], [9.869, 5.467, 7.721], [0.591, 2.489, 2.027], [4.872, 2.779, 8.193], [7.691, 3.697, 7.251], [10.109, 7.843, 3.283], [5.713, 6.054, 0.687], [0.17, 2.611, 10.484], [2.81, 2.714, 6.012], [8.687, 2.886, 4.553], [6.179, 10.468, 11.334], [2.882, 4.941, 7.971], [3.402, 2.235, 3.328], [0.361, 5.523, 9.823]]}}, "structure_relaxed_by_dft": {"cubic_cell_side_angstrom": 11.501, "positions_angstrom": {"B": [[7.582, 6.814, 2.815], [3.516, 7.619, 1.256], [3.243, 8.689, 9.215], [6.2, 8.03, 7.0], [8.845, 10.991, 11.213], [7.659, 6.283, 6.484], [4.189, 0.541, 9.919], [1.735, 10.5, 2.29], [1.335, 0.387, 6.339], [4.152, 11.172, 4.576], [0.524, 5.476, 5.963], [10.5, 0.36, 9.894], [10.131, 0.883, 3.404], [5.131, 3.949, 2.072], [2.432, 7.099, 6.511], [6.781, 4.624, 3.609]], "O": [[1.3, 2.189, 9.374], [10.671, 6.18, 8.929], [0.217, 11.322, 9.599], [11.262, 4.144, 10.368], [1.166, 6.619, 6.36], [0.047, 9.017, 11.145], [6.164, 6.459, 10.674], [4.576, 1.729, 9.372], [9.044, 1.412, 4.032], [0.685, 6.51, 11.049], [10.828, 1.621, 2.5], [1.672, 1.573, 5.713], [9.671, 10.63, 0.745], [4.119, 8.314, 2.261], [1.97, 8.389, 9.592], [10.594, 6.305, 3.275], [3.679, 10.844, 5.827], [6.899, 7.339, 6.07], [7.313, 3.394, 3.849], [0.769, 4.971, 4.719], [4.268, 8.104, 9.897], [6.467, 2.955, 7.99], [8.497, 7.812, 3.08], [6.577, 9.043, 10.654], [1.784, 0.237, 7.61], [2.199, 3.977, 6.869], [3.332, 6.366, 7.271], [6.385, 7.71, 8.334], [4.147, 6.496, 0.821], [10.376, 1.687, 10.237], [9.371, 11.095, 9.952], [9.878, 3.926, 4.206], [3.984, 0.903, 4.024], [4.795, 10.212, 3.851], [1.754, 5.271, 9.072], [0.723, 10.757, 1.411], [1.445, 10.052, 3.559], [3.446, 9.556, 8.18], [3.031, 10.699, 1.901], [10.476, 11.104, 3.693], [8.899, 4.252, 8.206], [7.551, 11.288, 11.473], [4.117, 2.24, 6.848], [2.34, 8.098, 0.741], [0.27, 4.046, 2.36], [11.005, 4.923, 6.692], [5.372, 9.002, 6.55], [2.8, 8.311, 6.001], [5.12, 11.199, 10.409], [7.085, 5.035, 6.504], [2.875, 0.151, 9.989], [5.635, 4.43, 0.879], [1.936, 1.937, 2.716], [4.333, 2.849, 2.154], [6.768, 6.817, 1.699], [5.566, 10.293, 1.311], [10.776, 8.715, 4.544], [5.477, 4.673, 3.2], [7.563, 5.748, 3.687], [0.801, 2.332, 0.44], [3.249, 3.286, 4.564], [10.748, 8.589, 2.008], [0.539, 10.908, 5.795], [8.935, 6.52, 6.917], [4.197, 4.226, 8.573], [8.382, 2.762, 6.134]], "Si": [[5.867, 7.831, 9.853], [0.057, 10.162, 4.43], [11.097, 4.811, 3.618], [1.574, 0.591, 9.144], [3.825, 9.422, 6.618], [11.016, 9.771, 0.96], [4.386, 9.902, 2.321], [1.287, 8.004, 11.011], [9.882, 5.468, 7.717], [0.589, 2.486, 2.019], [4.864, 2.78, 8.198], [7.69, 3.706, 7.25], [10.121, 7.852, 3.29], [5.721, 6.059, 0.688], [0.187, 2.616, 10.487], [2.8, 2.731, 6.016], [8.688, 2.894, 4.548], [6.187, 10.461, 11.339], [2.88, 4.955, 7.983], [3.393, 2.237, 3.337], [0.354, 5.533, 9.831]]}}, "run_times": ["melt and quench on the learned potential PET-MAD-S 1.6, 6 runs (98 to 103 atoms): 3,128 to 8,775 s each on 4 vCPUs (AMD EPYC, Intel Xeon).", "r²SCAN+rVV10 relaxation in VASP, 6 runs (98 to 103 atoms): 278 to 1,478 s each on 16 vCPUs (AMD EPYC, Intel Xeon).", "r²SCAN response to a field in VASP, 4 runs (98 to 103 atoms): 693 to 1,328 s each on 16 vCPUs (AMD EPYC, Intel Xeon).", "r²SCAN response to a field in VASP (again, by damped steps, as the Born charges had missed their sum rule), 3 runs (98 to 103 atoms): 1,365 to 3,135 s each on 16 vCPUs (AMD EPYC).", "r²SCAN+rVV10 force constants in VASP, 4 runs (98 to 103 atoms): 321 to 475 s each on 16 vCPUs (AMD EPYC, Intel Xeon).", "r²SCAN+rVV10 elastic constants in VASP, 6 runs (98 to 103 atoms): 625 to 2,068 s each on 16 vCPUs (AMD EPYC, Intel Xeon).", "HSE06 levels in VASP, 4 runs (98 to 103 atoms): 84 to 130 s each on 16 vCPUs (AMD EPYC).", "r²SCAN optical spectrum in VASP, 4 runs (98 to 103 atoms): 345 to 433 s each on 16 vCPUs (AMD EPYC, Intel Xeon)."]}